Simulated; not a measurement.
{"formula": "NaCaNpCl6", "space_group": "P-31c", "property": "Bader charges", "method": {"name": "r²SCAN+U (U = 1 eV on Np), with Bader's analysis of the density", "program": "our DFT code", "known_error": "In our tests on over 100 crystals, our DFT code's and VASP's mean charges of an element differed by 0.01 e in the median, and by about 0.3 e at most, in perchlorates, where our DFT code's match a calculation with all the electrons."}, "notes": ["A Bader charge is not an oxidation state: in a salt it's usually smaller, and in an alloy it also counts how the atoms share the space.", "Our own script averages the atoms' charges, and gives any maximum of the density on a bond between two like atoms of a non-metal or metalloid to those atoms.", "The values leave out spin–orbit coupling.", "The remaining notes are on the crystal's structure and ground state.", "The ground state's moments on neptunium are the spins alone, without the orbital moments that spin–orbit coupling brings. The real moments on neptunium, and their order, may be quite different, or they may vanish.", "With spin–orbit coupling a gap in r²SCAN+U is usually too narrow, so it needn't be nearer the real one than the gap without.", "r²SCAN+U can choose the wrong magnetic order, or give one to a crystal that really has none."], "caution": "The crystal's structure or ground state is in some doubt; see the notes after the results.", "values": {"mean_charges_e": {"Na": 0.9, "Ca": 1.6, "Np": 2.12, "Cl": -0.77}, "mean_basin_volumes_Å3": {"Na": 10.2, "Ca": 13.1, "Np": 21.4, "Cl": 35.6}}, "structure": {"cell": {"a": 7.092, "c": 12.013}, "sites": [["Na", "2b", 0, 0, 0], ["Ca", "2c", "1/3", "2/3", 0.25], ["Np", "2d", "2/3", "1/3", 0.25], ["Cl", "12i", -0.0032, 0.3422, 0.6282]], "relaxed_in": "r²SCAN+U (U = 1 eV on Np)", "starting_structure": "a calculated one from the Alexandria database"}, "ground_state": {"method": "r²SCAN+U", "program": "our DFT code", "energy_above_hull_meV_per_atom": 48, "magnetic_order": "ferromagnetic", "kind_of_order_is_decided_in_this_method": false}, "notes_on_the_results": {"notes": ["The remaining notes are on the crystal's structure and ground state.", "The magnetic order is undecided, since the lowest states are too close to rank with confidence. The spins lie 7.1 Å or more apart and hardly couple, so they would be paramagnetic at all but the lowest temperatures."]}, "run_times": {"this_property": ["Our DFT code, r²SCAN+U single point with Bader charges (18 atoms, 75 k-points, spin-polarised): 37 s on 16 vCPUs (Intel Xeon)."]}}